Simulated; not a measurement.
{"formula": "Fe7Ni5", "space_group": "Cmmm", "property": "magnetic ground state among collinear orders", "method": {"name": "r²SCAN", "program": "dft", "known_error": "On metals of V to Ni other than oxides and halides in our tests, it told rightly whether a magnet has a net moment or is an antiferromagnet in 82 of 96, made strong magnets' net moments 14% too large on average, and gave moments to 13 of 22 that have no magnetic order. Its competing phases and elements may have used one too. Put on one zero, their energies agreed within 0.13 meV per atom in nine of ten, but about one magnetic run in fifty ended in another state."}, "notes": ["The moments are spins alone, and a site's is that within a sphere whose radius is about 0.4 of its atom's shortest bond.", "A label such as Fe1 counts that element's sites, in the structure's order.", "Moments that are too large can reverse the polarisation's sign, as they do in iron.", "r²SCAN puts the magnetic metals Cr, Fe and Co too low in energy beside many of their compounds, so one that has been made can seem unstable, most of all where that element is among its competing phases.", "In our tests r²SCAN made most magnetic metals' net moments too large, a few by over half. A weak moment can be several times too large, and even a large one may not be real."], "caution": "Some of these results are doubtful; see the notes after them.", "structure": {"cell": {"a": 5.369, "b": 15.46, "c": 3.302}, "sites": [["Fe", "2a", 0, 0, 0], ["Fe", "4i", 0, 0.172, 0], ["Fe", "8q", 0.2452, 0.4151, 0.5], ["Ni", "2b", 0.5, 0, 0], ["Ni", "4f", 0.25, 0.25, 0.5], ["Ni", "4i", 0, 0.3352, 0]], "relaxed_in": "r²SCAN", "starting_structure": "a calculated one from the Alexandria database"}, "values": {"magnetic_order": "ferromagnetic", "kind_of_order_is_decided_in_this_method": true, "net_moment_μB_per_formula_unit": 23.88, "magnetisation_T": 2.03, "site_moments_μB": {"Fe1": 2.87, "Fe2": 3.02, "Fe3": 2.99, "Ni1": 0.89, "Ni2": 0.84, "Ni3": 0.77}, "spin_polarisation_at_fermi_level_percent": -60, "list_of_orders": [{"order": "parallel spins", "energy_meV_per_magnetic_atom": 0}, {"order": "spins opposed in none of the Fe1–Fe3 pairs at 2.51 Å, none of the Fe2–Fe3 pairs at 2.53 Å and all of the Fe2–Fe2 pairs at 3.62 Å", "energy_meV_per_magnetic_atom": 51}, {"order": "spins opposed in all of the Fe1–Fe3 pairs at 2.51 Å, none of the Fe2–Fe3 pairs at 2.53 Å and none of the Fe2–Fe2 pairs at 3.62 Å", "energy_meV_per_magnetic_atom": 127}]}, "ground_state": {"method": "r²SCAN", "program": "dft", "energy_above_hull_meV_per_atom": 55}, "notes_on_the_results": {"notes": ["By their coarse meshes of k-points, the list's energies can be several meV off.", "The polarisation is averaged over about 0.1 eV, and is negative since it favours the minority spin.", "This is the lowest state found from 30 collinear starts. The list's distances and energies, per Fe or Ni atom, are from rougher runs with fewer k-points, on the structure relaxed from parallel spins. With the two compared states relaxed and with the full k-points, the best other state lies 45 meV per Fe or Ni atom higher. The list leaves out further states, from +130 up."]}}